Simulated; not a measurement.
{"formula": "Pd5Zn2Al", "space_group": "I4/mmm", "property": "orbital make-up of the electronic states", "method": {"name": "r²SCAN, with Löwdin's projections of the states", "program": "our DFT code", "known_error": "In our tests on 61 crystals, our DFT code and VASP agreed within 0.05 eV on a centre and 1 point on a share nine times in ten, but another choice of orbitals often changes a share by 10 to 60% of itself, and typically moves a centre by 0.1 eV, or by 0.3 for an early metal's d and 0.7 for a metal's p."}, "notes": ["Our DFT code projects the states on free atoms' orbitals, made orthogonal by Löwdin's method, and our own script averages over energy, so counts and shares are approximate.", "A shell's centre is the mean energy of the middle 80% of its filled states, over all its element's atoms, and its marks are the means around their 10% and 90% points. Its count includes its share of the bonds, so a formally empty shell has one too.", "In our tests against measurement (in arXiv:1505.05245 and arXiv:2007.11150), r²SCAN put the d states of Zn and Cd 1.6 to 3.2 eV too high.", "Energies are from the Fermi level, and states are counted down to −12 eV, or −17 for Zn 3d and Al 3p. A shell may have gaps between its marks, so its centre is a mean and needn't be a level. Weight in a distant band can pull a mark far out, and the centre too.", "Densities of states are of both spins, and are converged to about 5%, except beside narrow peaks and in dips. Those at the Fermi level are averaged over about 0.1 eV, so beside a steep edge they take in its tail.", "The rest of the states lies in shells that aren't named, such as most elements' outer s, or in no orbital, as between the atoms. Most metals' empty p shells aren't projected on, so their neighbours' counts and shares take in part of that weight.", "The remaining notes are on the crystal's structure and ground state.", "The crystal lies 40 meV per atom above another structure of this formula, one from Alexandria in space group Pbam."], "values": {"filled_shells": {"Pd 4d": {"electrons_per_atom": 9.5, "centre_eV": -3.14, "lower_mark_eV": -5.2, "upper_mark_eV": -1.3}, "Zn 3d": {"electrons_per_atom": 10.0, "centre_eV": -7.48, "lower_mark_eV": -7.8, "upper_mark_eV": -6.5}, "Al 3p": {"electrons_per_atom": 2.0, "centre_eV": -3.95, "lower_mark_eV": -6.2, "upper_mark_eV": -1.0}}, "states_at_the_fermi_level_per_eV_per_atom": 0.3, "mean_states_per_eV_per_atom_in_ranges_from_the_fermi_level": {"−1.5 to 0 eV": 0.6, "−0.3 to 0 eV": 0.27, "0 to 0.3 eV": 0.3, "0 to 1.5 eV": 0.32}, "shares_at_the_fermi_level_percent": {"Pd 4d": 47, "Al 3p": 17, "Zn 3d": 1, "the rest": 35}, "states_at_the_fermi_level_per_eV_per_atom_of_its_element": {"Pd 4d": 0.23, "Zn 3d": 0.01, "Al 3p": 0.4}}, "structure": {"cell": {"a": 4.048, "c": 13.888}, "sites": [["Pd", "2a", 0, 0, 0], ["Pd", "8g", 0, 0.5, 0.1314], ["Zn", "4e", 0, 0, 0.2487], ["Al", "2b", 0, 0, 0.5]], "relaxed_in": "r²SCAN", "starting_structure": "a guess, made by putting other elements into a known structure and scaling its cell"}, "ground_state": {"method": "r²SCAN", "program": "our DFT code", "energy_above_hull_meV_per_atom": 40, "magnetic_order": "none"}, "notes_on_the_results": {"notes": ["Within 1.5 eV of the Fermi level the density of states, per eV and atom and averaged over about 0.1 eV, is highest (1.34) at the lower end of that range. Within 1.5 eV of the Fermi level it is lowest (0.16) at −0.45 eV."]}, "run_times": {"this_property": ["Our DFT code, r²SCAN single point with density of states (8 atoms, 9×9×9 k-mesh, 17×17×17 k-mesh for the density of states): 20 s on 16 vCPUs (Intel Xeon)."]}}